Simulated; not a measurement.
{"film": "porous organosilicate glass (SiCOH) with two methyl groups to three Si", "guest": "Ta", "charge": "+1", "method": "Plane-wave PAW DFT in our DFT code, at Γ, in fixed periodic cells with one added atom of the guest. Many starts were proposed by a learned potential, and r²SCAN found every structure here, with a cutoff of 330 eV, coarse grids and a held total spin. Energies are single points at those structures, with a free spin and the program's search for lower electronic states, in r²SCAN, r²SCAN+rVV10 and PBEsol at 570 eV, and in HSE06 and DD-PBE0 at 510 eV. (The cutoffs are smooth, and the program's warnings quote their upper ends, 10% higher.) Another method may prefer another site, spin or path than r²SCAN's. DD-PBE0 is PBE0 with 1/ε∞ of exact exchange, here 0.54. A full shell with a wide gap was tested for a magnetic state only in r²SCAN. There is no spin–orbit coupling, and no thermal or zero-point term. A cell's highest filled and lowest empty Kohn–Sham levels are given where they lie at the guest, shifted for its images, which can put them outside the gap.", "cells": "The film is modelled by 5 periodic cells, with no surface, which were chosen from 12 for a low energy and a wide gap. Each was built from chosen groups, with no dangling bond, by Wooten, Winer and Weaire's bond switching on our own rough springs, at a chosen 1.12 g/cm³ and around a pore about 1 nm wide, so its chemistry is assumed, and a deposited film has more defects. The learned potential PET-MAD-S 1.6 then relaxed each, with or without a brief anneal, and kept whichever of 50 or more local disturbances lowered it, and r²SCAN+rVV10 relaxed it to zero stress. This record uses 3 of them.", "check_against_measurements": "This film and charge haven't been checked. In the method's main check, which it missed, singly charged ions' barriers in SiO₂ and As₂Se₃ were about a quarter too low. Six looser comparisons were from 56% too low to 31% too high, and four disputed or doubtful measurements were missed by factors of 2 to 9.", "known_errors": "Cells' barriers scatter by a median 21% of their mean. A missed chain leaves a barrier too high, and a missed site too low. Searched twice as hard from another seed, 11 barriers under 2.8 eV moved by a mean of 7% (37% at worst). Higher ones are usually too high: 11 moved by a mean of 12% (39% at worst), mostly downwards. The RPA, at r²SCAN's structures, differed from 113 full shells' barriers by a mean of 4%, and VASP's r²SCAN from 14 barriers by 1%. In cells four times as large, 9 barriers at charge +1 moved by a mean of 1.4%, and 3 other saddles weren't found again. Real films have rarer and deeper traps, and other defects, than a few small cells do.", "film_alone": {"atoms_in_a_cell": {"Si": 27, "C": 18, "O": 45, "H": 54}, "density_g_per_cm3": 1.29, "r²SCAN_permittivity_at_Γ_as_a_median_of_three_cells": {"static": 2.59, "optical": 1.85}, "gap_at_Γ_eV": {"r²SCAN": 6.39, "r²SCAN+rVV10": 6.26, "PBEsol": 5.65, "HSE06": 7.02, "DD-PBE0": 10.24}}, "definitions": "A cell's barrier is the highest top on the lowest chain of hops found that takes the guest from its lowest site to a site at least 10 Å away, and counts from the lowest site. The search, in r²SCAN, pulled the guest from the low sites in many directions, ran elastic bands between some of them, converged the saddles that mattered, and relaxed to both sides of each. The other methods were run only at the first site and r²SCAN's one or two highest tops, so they can miss their own highest. It's that atom's own barrier, with no field and no other defect. The charge is the whole cell's, and the barrier has no correction for its images. The film's strain energy is that of its atoms as they stand, with the guest taken away, over the untouched film. Its lasting change compares the last site with the first, each emptied and relaxed. Two of the film's atoms count as bonded up to 0.33 Å over their covalent radii's sum, unless both are Si, Ge, B or P and they share two or more N, O or C neighbours. A bond is listed as broken or made only if their distance also changes by over 0.5 Å, and a metal's contacts with metals, Si or Ge aren't listed.", "this_charge's_mean_energy_over_the_stablest_at_mid-gap_eV": {"r²SCAN": 0.0, "HSE06": 0.0}, "methods_spread_percent_of_r²SCAN's": 5, "methods_agree_on_the_cells'_order": false, "rates": {"about": "log₁₀ of the rate a second of such a move, from each method's mean barrier, with an assumed prefactor of 10¹³ a second, no field, and the film and the charge unchanged. An error of 0.2 eV is 1.5 powers of ten at 400 °C.", "100 °C": {"r²SCAN": -39.0, "r²SCAN+rVV10": -39.4, "PBEsol": -41.0, "HSE06": -39.3, "DD-PBE0": -38.5, "r²SCAN's_slowest_and_fastest_cells": [-46.4, -25.6]}, "400 °C": {"r²SCAN": -15.8, "r²SCAN+rVV10": -16.0, "PBEsol": -16.9, "HSE06": -16.0, "DD-PBE0": -15.5, "r²SCAN's_slowest_and_fastest_cells": [-19.9, -8.4]}}, "by_cell": {"cell 1": {"search": "247 pulls (85 of them drawing together atoms of the film that had lost a bond) and 6 bands met 245 sites and 6 converged saddles, in 17,373 force calls, of which the last 8,516 gained little or nothing.", "r²SCAN": {"lowest_site": {"film's_bonds_changed": {"broken": {"Si–O": 1, "C–H": 1}}, "neighbours_Å": "H 1.74, O 1.83, C 2.20, O 2.21, O 2.47, O 2.52, Si 2.60", "guest's_Bader_charge_e": 2.17, "cell's_moment_μB": 0, "highest_filled_level": {"over_the_film's_valence_edge_eV": 0.98, "share_on_the_guest": 0.31}, "lowest_empty_level": {"over_the_film's_valence_edge_eV": 3.48, "share_on_the_guest": 0.59}, "film's_strain_energy_eV": 10.96, "atoms_within_3.6_Å_of_the_guest_xyz": "H -1.48 -0.59 -0.69; O -0.06 -0.95 1.57; C -1.55 1.49 0.46; O 1.94 0.12 -1.05; O -0.30 1.55 -1.90; O 1.96 1.03 1.21; Si 0.26 -2.23 -1.30; H -1.11 2.14 1.24; H -2.51 1.12 0.80; Si -1.63 2.31 -1.15; Si 3.10 0.59 0.08; O 0.88 -1.61 -2.74; O 1.59 -2.88 -0.54; Si 1.99 -0.47 -2.65; Si 0.49 -1.46 3.05"}, "highest_top": {"distance_from_the_lowest_site_Å": 9.3, "film's_bonds_changed_since_then": {"broken": {"C–H": 2}, "made": {"Si–O": 1, "C–H": 2}}, "neighbours_Å": "H 1.74, O 1.95, C 2.16", "guest's_Bader_charge_e": 1.68, "cell's_moment_μB": 0.0, "guest's_Hirshfeld_moment_μB": 0.03, "highest_filled_level": {"over_the_film's_valence_edge_eV": 0.57, "share_on_the_guest": 0.67}, "lowest_empty_level": {"over_the_film's_valence_edge_eV": 2.39, "share_on_the_guest": 0.64}, "film's_strain_energy_eV": 8.37}, "hops": [{"top_eV": 2.82, "top_is": "the highest point of a pull or a band, as no saddle converged", "next_site_eV": 0.67, "neighbours_there_Å": "H 1.71, H 1.73, C 2.11, C 2.12, O 2.23, O 2.42", "guest_moves_Å": 2.8, "film's_largest_move_Å": 3.3, "lesser_sites_passed": 3}, {"top_eV": 2.16, "top_is": "the highest point of a pull or a band, as no saddle converged", "neighbours_at_the_top_Å": "H 1.72, H 1.75, C 2.02, C 2.12, O 2.39, O 2.54", "next_site_eV": 0.59, "neighbours_there_Å": "H 1.72, H 1.73, C 2.09, C 2.15, O 2.25, O 2.33", "guest_moves_Å": 1.3, "film's_largest_move_Å": 1.8}, {"top_eV": 3.78, "top_is": "the highest point of a pull or a band, as no saddle converged", "neighbours_at_the_top_Å": "H 1.74, H 1.75, C 2.04, O 2.20, O 2.20", "next_site_eV": 1.0, "neighbours_there_Å": "H 1.75, H 1.76, C 1.88, O 2.11, O 2.30", "guest_moves_Å": 4.5, "film's_largest_move_Å": 5.4, "lesser_sites_passed": 3}, {"top_eV": 3.14, "top_is": "the highest point of a pull or a band, as no saddle converged", "neighbours_at_the_top_Å": "H 1.74, H 1.98, C 2.01, O 2.10, O 2.24", "next_site_eV": 1.53, "neighbours_there_Å": "H 1.76, C 2.05, O 2.15, O 2.23", "guest_moves_Å": 0.3, "film's_largest_move_Å": 2.7, "lesser_sites_passed": 1}, {"top_eV": 4.31, "top_is": "the highest point of a pull or a band, as no saddle converged", "neighbours_at_the_top_Å": "H 1.74, O 1.95, C 2.16", "next_site_eV": 2.33, "neighbours_there_Å": "H 1.75, O 1.84, C 2.28, O 2.37, O 2.41, Si 2.65", "guest_moves_Å": 2.9, "film's_largest_move_Å": 4.0, "lesser_sites_passed": 1}, {"top_eV": 3.69, "neighbours_at_the_top_Å": "H 1.83, O 1.87, O 2.26, O 2.31, Si 2.60, O 2.60", "next_site_eV": 1.57, "neighbours_there_Å": "H 1.76, O 1.84, C 2.14, O 2.22, Si 2.50", "guest_moves_Å": 1.7, "film's_largest_move_Å": 4.5, "lesser_sites_passed": 4}], "film's_bonds_changed_at_the_end": {"broken": {"C–H": 2}, "made": {"C–H": 2}}, "lasting_change_in_the_film_eV": -0.04}}, "cell 3": {"search": "203 pulls (76 of them drawing together atoms of the film that had lost a bond) and 8 bands met 209 sites and 12 converged saddles, in 17,820 force calls, of which the last 8,015 gained little or nothing.", "r²SCAN": {"lowest_site": {"film's_bonds_changed": {"broken": {"Si–O": 1, "C–H": 1}}, "neighbours_Å": "H 1.73, O 1.83, C 2.14, O 2.20, O 2.48, Si 2.69", "guest's_Bader_charge_e": 2.22, "cell's_moment_μB": 0, "highest_filled_level": {"over_the_film's_valence_edge_eV": -0.02, "share_on_the_guest": 0.3}, "lowest_empty_level": {"over_the_film's_valence_edge_eV": 3.3, "share_on_the_guest": 0.54}, "film's_strain_energy_eV": 11.31, "atoms_within_3.6_Å_of_the_guest_xyz": "H -0.86 -0.09 -1.50; O 1.39 -0.78 -0.90; C 0.86 1.92 0.40; O -2.12 0.40 0.44; O -0.63 0.51 2.34; H 0.02 2.56 0.08; Si -0.02 -2.31 1.38; H 1.01 2.10 1.47; Si -2.20 0.92 2.06; Si 2.36 2.42 -0.56; Si 2.64 -1.75 -1.45; O -1.41 -3.05 0.96; Si -3.47 -0.20 -0.41; Si 0.10 -0.43 3.52; H -1.01 2.10 -2.68; O -0.02 -1.95 2.99"}, "highest_top": {"distance_from_the_lowest_site_Å": 5.4, "film's_bonds_changed_since_then": {"broken": {"C–H": 2}, "made": {"Si–O": 1, "C–H": 1}}, "neighbours_Å": "H 1.74, H 1.77, O 2.04, H 2.08, C 2.09", "guest's_Bader_charge_e": 1.96, "cell's_moment_μB": 0.0, "guest's_Hirshfeld_moment_μB": 0.8, "highest_filled_level": {"over_the_film's_valence_edge_eV": 1.84, "share_on_the_guest": 0.6}, "film's_strain_energy_eV": 11.16}, "hops": [{"top_eV": 2.74, "top_is": "the highest point of a pull or a band, as no saddle converged", "neighbours_at_the_top_Å": "H 1.75, C 2.06, O 2.12, O 2.34, O 2.57", "next_site_eV": 0.71, "neighbours_there_Å": "H 1.73, H 1.74, C 2.10, O 2.12, C 2.16, O 2.39", "guest_moves_Å": 2.6, "film's_largest_move_Å": 2.0, "lesser_sites_passed": 1}, {"top_eV": 4.12, "top_is": "the highest point of a pull or a band, as no saddle converged", "neighbours_at_the_top_Å": "H 1.66, H 1.73, O 2.12, C 2.12, H 2.61", "next_site_eV": 1.03, "neighbours_there_Å": "H 1.71, H 1.74, C 2.07, C 2.19, O 2.21, O 2.27", "guest_moves_Å": 2.0, "film's_largest_move_Å": 2.8}, {"top_eV": 2.57, "next_site_eV": 1.03, "neighbours_there_Å": "H 1.71, H 1.74, C 2.07, C 2.20, O 2.21, O 2.27", "guest_moves_Å": 0.0, "film's_largest_move_Å": 2.6}, {"top_eV": 2.56, "neighbours_at_the_top_Å": "H 1.75, C 2.08, O 2.18, H 2.27, O 2.29, H 2.33", "next_site_eV": 1.03, "neighbours_there_Å": "H 1.71, H 1.75, C 2.07, C 2.20, O 2.21, O 2.27", "guest_moves_Å": 0.0, "film's_largest_move_Å": 2.6}, {"top_eV": 4.4, "top_is": "the highest point of a pull or a band, as no saddle converged", "neighbours_at_the_top_Å": "H 1.74, H 1.77, O 2.04, H 2.08, C 2.09", "next_site_eV": 1.88, "neighbours_there_Å": "H 1.75, H 1.76, C 1.89, H 2.01, O 2.24, O 2.30", "guest_moves_Å": 2.1, "film's_largest_move_Å": 2.9}, {"top_eV": 3.08, "top_is": "the highest point of a pull or a band, as no saddle converged", "neighbours_at_the_top_Å": "H 1.72, H 1.76, C 1.88, H 2.12, H 2.15, H 2.40", "next_site_eV": 1.42, "neighbours_there_Å": "H 1.73, H 1.76, C 1.87, H 2.10, O 2.16, O 2.25", "guest_moves_Å": 5.3, "film's_largest_move_Å": 5.8, "lesser_sites_passed": 3}], "film's_bonds_changed_at_the_end": {"broken": {"C–H": 3}, "made": {"Si–O": 1, "C–H": 2}}, "lasting_change_in_the_film_eV": 5.63}}}, "doubts": ["Some of these results are doubtful; see the notes after them."], "notes_on_the_results": {"doubts": ["At the highest top in cell 1, the state in HSE06 and DD-PBE0 has a moment of about 2 μB, but the structure was found with 0.", "The highest top in cell 1 is the highest point of a pull or a band, as no saddle converged, so it's rough.", "In the single step over the highest top in cell 2, one of the film's atoms moves 2.3 Å, and the guest only 0.2 Å. That may be what frees the guest, or a lower chain may avoid it.", "At the highest top in cell 3, in r²SCAN, r²SCAN+rVV10, PBEsol, HSE06 and DD-PBE0, much of the spin lies in the film, away from the guest.", "At the highest top in cell 3, the state in r²SCAN, r²SCAN+rVV10, PBEsol, HSE06 and DD-PBE0 has opposite spins on different atoms, but the structure was found without spin.", "The highest top in cell 3 is the highest point of a pull or a band, as no saddle converged, so it's rough.", "In cell 3 the single points put the barrier far from the search's own, so an electronic state probably differs.", "In cell 3 the guest leaves the film damaged, so a lower way probably exists, which may be a collective one.", "In cell 3 a clearly lower chain goes 9.5 Å, so the barrier depends much on the distance that is asked."]}, "run_times": ["further relaxations at one charge, in r²SCAN at the searches' cutoff, in our DFT code, 3 runs (145 atoms): 162 to 180 s each on one H100.", "a stretch of the search for hops, in r²SCAN at the searches' cutoff, in our DFT code, 10 runs (145 atoms): 465 to 3,958 s each on one H100.", "searches for saddles and their ends with a learned potential, and not DFT, 8 runs (145 atoms): 913 to 1,184 s each on one shared H100.", "single points in r²SCAN, with the search for lower states, in our DFT code, 13 runs (144 to 145 atoms): 87 to 2,119 s each on 8 vCPUs (AMD EPYC 9755).", "single points in r²SCAN, then r²SCAN+rVV10, then PBEsol, with the search for lower states, in our DFT code, 6 runs (145 atoms): 233 to 1,080 s each on 8 vCPUs (AMD EPYC 9755).", "single points in HSE06, then DD-PBE0, with the search for lower states, in our DFT code, 6 runs (145 atoms): 37 to 91 s each on one H100.", "relaxations of the film with the guest taken out, in r²SCAN at the searches' cutoff, in our DFT code, 4 runs (144 atoms): 402 to 1,080 s each on 4 vCPUs (AMD EPYC, AMD EPYC 9755).", "bands that could complete a lower chain, in r²SCAN at the searches' cutoff, in our DFT code (145 atoms): 117 s on one H100."]}